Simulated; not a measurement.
{"reaction": "PH3 → PH + H2", "what": "Reductive elimination of H–H from phosphine, in the gas", "about": "Each species is calculated as one uncharged molecule in vacuum, in its lowest form found, whatever its form in a real solid, liquid or vapour. Molecules are chosen to fill series, and some have never been made.", "series": ["Reductive elimination of H–H from MH3, in the gas", "Reductive elimination of H–X from PH2X, in the gas"], "method": {"program": "The DFT code, in Gaussian basis sets, with all electrons and scalar relativity (X2C).", "structures": "Shapes, conformers and spins were searched with the learned potential OrbMol-v2. The lowest few of each spin were then relaxed in PBE0-D3(BJ), which also gave the harmonic vibrations. That used x2c-TZVPPall on C and H, and the energies' basis on other atoms.", "energies": "Single points on those structures, each with a search for lower electronic states, in x2c-TZVPPall (quadruple zeta from K on) with added diffuse functions, and with no counterpoise correction. Open shells are unrestricted, and so is a singlet where that lowers it. Each species has the spin that is lowest in ωB97M-V, which is the main method. ωB97M(2) is a double hybrid.", "CCSD(T)": "On restricted Hartree–Fock orbitals, in x2c-TZVPPall, plus MP2's change on going to x2c-QZVPPall with added diffuse functions. Hf to Hg instead have cc-pwCVTZ-PP and cc-pwCVQZ-PP, with core potentials. The valence is correlated, with any shells just under it, and the rest is frozen. It isn't extrapolated to a complete basis.", "thermal_terms": "An ideal gas at 1 bar, of rigid rotors with PBE0-D3(BJ)'s unscaled harmonic vibrations. The entropy of modes under about 100 cm⁻¹ is damped by Grimme's formula. Only one conformer counts, so entropies and free energies of floppy molecules are rough. All the methods share these terms, and the spin–orbit shift.", "charges_and_bond_orders": "Intrinsic charges and spin populations come from the DFT code's own form of intrinsic atomic orbitals, and bond orders are Wiberg–Mayer indices in similar orbitals.", "spin_orbit_coupling": "Only degenerate radicals' first-order lowering is counted, from their PBE0 orbitals, or for a free atom from the DFT code's built-in PBE atom."}, "check_against_measurements": "This reaction counts as unchecked, as the check had too few cases like it. On 16 measured enthalpies of reductive elimination (of H2, CH4, SiH4 or a halogen, mostly from groups 13 and 14), ωB97M-V is off by a mean of 11 kJ/mol (3.7%), and passes the marks that were set beforehand.", "check_of_the_search": "Of 139 random reactions that were searched again, with 2.5 times the effort and other random starts, 0 of 263 species and 2 of 32 saddles came out over 4 kJ/mol lower. The largest fall in a barrier was 41 kJ/mol (13%). The reaction enthalpies moved by a mean of 0.1 kJ/mol (0.04%). That leaves out 1 whose repeat hadn't ended.", "products_less_reactants": {"enthalpy_at_298_K_kJ_per_mol": {"ωB97M-V": 241.2, "PBE0-D3(BJ)": 233.3, "r²SCAN-D4": 224.8, "ωB97M(2)": 235.1, "CCSD(T)": 225.1}, "agreement": "The 5 values agree on its sign. They span 16 kJ/mol, or 7% of ωB97M-V's.", "its_parts_kJ_per_mol": {"ωB97M-V electronic energy": 256.3, "spin–orbit shift": 0.0, "PBE0-D3(BJ) zero-point energy": -22.3, "heating to 298 K": 7.3}, "PBE0-D3(BJ)_entropy_at_298_K_J_per_mol_K": 116, "ωB97M-V_Gibbs_energy_at_1_bar_kJ_per_mol": {"298 K": 207, "500 K": 182, "700 K": 157}, "D3(BJ)_dispersion's_part_of_PBE0's_value_kJ_per_mol": 1.9}, "barrier": {"path": "One step, in the reactant's spin, in which a hydrogen moves from the centre to the ligand, which leaves. No other mechanism was searched, and one may be faster. No saddle in the product's spin was searched, nor the crossing to it, so the real rate may be higher or lower by powers of ten.", "no_result": "The learned potential OrbMol-v2 found a saddle point, but neither PBE0-D3(BJ) nor ωB97M-V gave one from it that joins these reactants and products. That doesn't show that there is none."}, "species": [{"species": "PH3", "name": "phosphine", "formula": "H3P", "spin": "singlet", "starts_relaxed": {"by the learned potential": 16, "by DFT, until clearly higher": 3}, "in_PBE0-D3(BJ)": {"bonds_to_the_centre": [{"ligand": "H", "count": 3, "distances_Å": {"P–H": 1.419}, "bond_order": 1.0, "relaxed_force_constant_N_per_m": 334, "ligand's_intrinsic_charge_e": 0.01}], "angles_degrees": {"H–P–H": [93]}, "centre's_charge_e": {"intrinsic": -0.03, "Bader": 1.5}, "dipole_moment_D": 0.63, "highest_filled_level_eV": -7.89, "orbital_gap_eV": 7.65, "zero_point_energy_kJ_per_mol": 62.8, "entropy_at_298_K_J_per_mol_K": 210, "strongest_harmonic_infrared_bands_[cm⁻¹,km/mol]": [[1002, 17], [1131, 22], [2407, 29], [2418, 100]], "atoms_Å": "P 0.000 0.000 0.000; H 1.240 -0.593 -0.353; H 0.581 1.280 0.195; H 0.134 -0.353 1.368"}}, {"species": "PH", "name": "phosphorus monohydride", "formula": "HP", "spin": "triplet", "⟨S²⟩_in_ωB97M-V": 2.004, "spins_tried": ["singlet", "triplet"], "starts_relaxed": {"by the learned potential": 18, "by DFT, until clearly higher": 2}, "in_PBE0-D3(BJ)": {"bonds_to_the_centre": [{"ligand": "H", "count": 1, "distances_Å": {"P–H": 1.427}, "bond_order": 1.0, "relaxed_force_constant_N_per_m": 323, "ligand's_intrinsic_charge_e": 0.02}], "centre's_charge_e": {"intrinsic": -0.02, "Bader": 0.52}, "centre's_intrinsic_spin_population": 2.04, "dipole_moment_D": 0.44, "highest_filled_level_eV": -7.4, "orbital_gap_eV": 4.52, "zero_point_energy_kJ_per_mol": 14.2, "entropy_at_298_K_J_per_mol_K": 196, "strongest_harmonic_infrared_bands_[cm⁻¹,km/mol]": [[2372, 63]], "atoms_Å": "P 0.000 0.000 0.000; H -0.622 0.498 1.184"}}, {"species": "H2", "name": "hydrogen", "formula": "H2", "smiles": "[H][H]", "spin": "singlet"}], "run_times": ["search over shapes, conformers and spins, with the learned potential OrbMol-v2, 3 runs (2 to 4 atoms): 10 to 26 s each on 4 vCPUs (AMD EPYC).", "PBE0-D3(BJ) relaxations and vibrations, in the DFT code, 3 runs (2 to 4 atoms): 3 to 8 s each on 4 vCPUs (AMD EPYC).", "single points in four functionals, with PBE0's charges and bond orders, in the DFT code, 3 runs (2 to 4 atoms): 8 to 10 s each on 4 vCPUs (AMD EPYC).", "CCSD(T) in a triple-zeta basis, and MP2 in a quadruple-zeta one, in the DFT code, 3 runs (2 to 4 atoms): 3 to 4 s each on 4 vCPUs (AMD EPYC).", "search for the saddle point, with the learned potential OrbMol-v2 (4 atoms): 34 s on 4 vCPUs (AMD EPYC).", "PBE0-D3(BJ) saddle search and vibrations, in the DFT code (4 atoms): 19 s on 4 vCPUs (AMD EPYC).", "ωB97M-V saddle search, relaxations and vibrations, in the DFT code (4 atoms): 50 s on 4 vCPUs (AMD EPYC)."]}